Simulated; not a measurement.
{"formula": "Y3WAl3Ge2", "space_group": "P-62m", "property": "Bader charges", "method": {"name": "r²SCAN, with Bader's analysis of the density", "program": "our DFT code", "known_error": "In our tests on over 100 crystals, our DFT code's and VASP's mean charges of an element differed by 0.01 e in the median, and by about 0.3 e at most, in perchlorates, where our DFT code's match a calculation with all the electrons."}, "notes": ["A Bader charge is not an oxidation state: in a salt it's usually smaller, and in an alloy it also counts how the atoms share the space.", "Our own script averages the atoms' charges, and gives any maximum of the density on a bond between two like atoms of a non-metal or metalloid to those atoms.", "Electrons between the atoms, as in an electride, count as an atom's unless the density has a maximum there.", "The values leave out spin–orbit coupling.", "The remaining notes are on the crystal's structure and ground state.", "The magnetic orders were compared without spin–orbit coupling, which is strong on W, and can change which is lowest.", "r²SCAN can give a metal moments that are too large, or that the real one lacks, and can choose the wrong order."], "caution": "The crystal's structure or ground state is in some doubt; see the notes after the results.", "structure": {"cell": {"a": 7.003, "c": 4.319}, "sites": [["Y", "3f", 0.4279, 0, 0], ["W", "1a", 0, 0, 0], ["Al", "3g", 0.7666, 0, 0.5], ["Ge", "2d", "1/3", "2/3", 0.5]], "relaxed_in": "r²SCAN", "starting_structure": "a calculated one from the Alexandria database"}, "values": {"mean_charges_e": {"Y": 1.58, "W": -3.18, "Al": 0.95, "Ge": -2.2}, "mean_basin_volumes_Å3": {"Y": 16.0, "W": 36.5, "Al": 12.7, "Ge": 30.4}}, "ground_state": {"method": "r²SCAN", "program": "our DFT code", "energy_above_hull_meV_per_atom": 87, "magnetic_order": "antiferromagnetic", "kind_of_order_is_decided_in_this_method": false}, "notes_on_the_results": {"notes": ["The remaining notes are on the crystal's structure and ground state.", "The magnetic order is undecided, since the lowest states are too close to rank with confidence."]}, "run_times": {"this_property": ["Our DFT code, r²SCAN single point with Bader charges (18 atoms, 288 k-points, spin-polarised): 73 s on 16 vCPUs (AMD EPYC)."]}}